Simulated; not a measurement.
{"material": "amorphous Al₀.₈Sc₀.₂O₁.₅ on GaAs", "family": "amorphous insulators on silicon, germanium and other cubic channels", "design": {"channel": "GaAs", "host": "Al", "guest": "Sc", "share": 0.2, "nitrogen": 0}, "what": "one periodic stack of amorphous Al₀.₈Sc₀.₂O₁.₅ and GaAs(001), with two interfaces", "formula": "Al48Ga48Sc12As40O102", "method": "A stack is periodic, with two abrupt interfaces on GaAs(001), and has no native oxide, interlayer, hydrogen or fixed charge. Both of the channel's faces end in Ga. The insulator has just enough extra anions to take the electrons of the faces' cut bonds. The insulator was melted and quenched between the faces by the learned potential PET-MAD, with every mass set to 25 u, under restraints that keep the channel whole, its back bonds free of anions, the anions apart and the film unpolarised. Then r²SCAN relaxed it for up to about eight steps at one k-point, with the channel's inner planes held, and lined up the two sides by the potentials at their atoms. The insulator's edges are medians over 6 cells of the glass alone, which PET-MAD quenched and r²SCAN relaxed. They are from PBE0 with 1/ε∞ of exact exchange, in one snapshot of PET-MAD's zero-point and 300 K vibrations. The channel's edges are HSE06's at r²SCAN's lattice, with the valence edge raised as spin–orbit coupling raises r²SCAN's. The code is our DFT code, but for the channel's lattice and spin–orbit shift and the glass's ε∞, which are VASP's.", "check_against_measurements": {"summary": "This method failed its check, against internal photoemission from one group on 12 channels and photoemission from seven groups on silicon. Between channels, a change in the insulator's conduction edge over the channel's valence edge was 0.68 eV off (root mean square), where 0.5 was allowed and predicting no change gives 0.70. A change of insulator was 0.69 eV off for electrons, against 0.64, and 0.87 for holes, against 0.92. Without silica, both were about twice as far off as predicting no change. Against internal photoemission, the conduction edges of insulators other than silica lay 0.5 eV too low on silicon, on average, and 0.5 eV too high on germanium. Barriers for holes were 0.7 eV too high on average, and Al₂O₃'s and HfO₂'s on silicon 0.9 to 2.3 eV too high. Nine of the alloy channels weren't compared, SiGe among them. The channel's gap, which the barrier for electrons subtracts, is unchecked, as are the density, the permittivity and the bonds.", "properties": {}}, "caveats": ["The potential feels no long-range field, and it sets where the ions near the interface end up, and so the interface's dipole. Melting eight pairs again in r²SCAN moved their mean barriers by up to 0.7 eV, and the standard errors leave that out.", "A stack has a gap if r²SCAN gives it over 0.3 eV at its one k-point. The others are averaged in, and the mean is unsound if they are the majority.", "By our own rule, a cell is partly crystallised if its cations' strongest Bragg peak is over half a perfect crystal's. Glassy ones have 0.15 to 0.4 of it, and some lie between.", "The hybrid's gaps of these glasses can miss those of real films by about 2 eV either way. Silica's is 9.9 eV against a measured 8.9 (Afanas'ev and Stesmans, 2000)."], "against_photoemission": "This very pair wasn't compared. In the check's Al₂O₃ on GaAs, the insulator's conduction edge over the channel's valence edge is 0.12 eV below one group's measured value, and the barrier for holes is 1.19 eV above what follows from that group's gap of the insulator. This design may miss by another amount.", "this_stack": {"electron_barrier_ev": 1.935, "hole_barrier_ev": 3.815, "r2scan_gap_at_one_k_point_ev": 1.595}, "mean_of_all_stacks": {"electron_barrier_ev": 2.319, "hole_barrier_ev": 3.432, "percent_with_a_gap": 100.0}, "partly_crystallised": false, "strongest_bragg_peak_of_the_cations": 0.242, "mean_atom_of_the_channel_faces": {"bonds_to_insulator_anions": 2.0, "bonds_to_insulator_cations": 0.25, "bonds_along_the_face": 0.0, "share_with_under_four_bonds": 0.062}, "largest_force_left_ev_angstrom": 0.568, "quench_ps": 13.8, "structure_from_learned_potential": {"lattice_angstrom": [[11.336, 0.0, 0.0], [0.0, 11.336, 0.0], [0.0, 0.0, 31.079]], "sites_fractional": [["Ga", 0.0432, 0.0456, 0.4531], ["Ga", 0.2626, 0.2675, 0.4505], ["Ga", 0.0342, 0.5515, 0.4554], ["Ga", 0.252, 0.7599, 0.4593], ["Ga", 0.5226, 0.0455, 0.4622], ["Ga", 0.7362, 0.2476, 0.4566], ["Ga", 0.4594, 0.4721, 0.461], ["Ga", 0.7637, 0.7706, 0.4637], ["As", 0.1235, 0.391, 0.4114], ["As", 0.3852, 0.1314, 0.4092], ["As", 0.1331, 0.8862, 0.4119], ["As", 0.3747, 0.6298, 0.4135], ["As", 0.6191, 0.3829, 0.4127], ["As", 0.8781, 0.1327, 0.4121], ["As", 0.6262, 0.8859, 0.4191], ["As", 0.8774, 0.6412, 0.4118], ["Ga", 0.0, 0.2581, 0.3658], ["Ga", 0.2583, 0.005, 0.3649], ["Ga", 0.0039, 0.758, 0.3652], ["Ga", 0.2528, 0.508, 0.3652], ["Ga", 0.5078, 0.2566, 0.3643], ["Ga", 0.7551, 0.0009, 0.3673], ["Ga", 0.5034, 0.7525, 0.3684], ["Ga", 0.7513, 0.5031, 0.3674], ["As", 0.125, 0.125, 0.3192], ["As", 0.375, 0.375, 0.3192], ["As", 0.125, 0.625, 0.3192], ["As", 0.375, 0.875, 0.3192], ["As", 0.625, 0.125, 0.3192], ["As", 0.875, 0.375, 0.3192], ["As", 0.625, 0.625, 0.3192], ["As", 0.875, 0.875, 0.3192], ["Ga", 0.0, 0.0, 0.2736], ["Ga", 0.25, 0.25, 0.2736], ["Ga", 0.0, 0.5, 0.2736], ["Ga", 0.25, 0.75, 0.2736], ["Ga", 0.5, 0.0, 0.2736], ["Ga", 0.75, 0.25, 0.2736], ["Ga", 0.5, 0.5, 0.2736], ["Ga", 0.75, 0.75, 0.2736], ["As", 0.125, 0.375, 0.228], ["As", 0.375, 0.125, 0.228], ["As", 0.125, 0.875, 0.228], ["As", 0.375, 0.625, 0.228], ["As", 0.625, 0.375, 0.228], ["As", 0.875, 0.125, 0.228], ["As", 0.625, 0.875, 0.228], ["As", 0.875, 0.625, 0.228], ["Ga", 0.0, 0.25, 0.1824], ["Ga", 0.25, 0.0, 0.1824], ["Ga", 0.0, 0.75, 0.1824], ["Ga", 0.25, 0.5, 0.1824], ["Ga", 0.5, 0.25, 0.1824], ["Ga", 0.75, 0.0, 0.1824], ["Ga", 0.5, 0.75, 0.1824], ["Ga", 0.75, 0.5, 0.1824], ["As", 0.125, 0.125, 0.1368], ["As", 0.375, 0.375, 0.1368], ["As", 0.125, 0.625, 0.1368], ["As", 0.375, 0.875, 0.1368], ["As", 0.625, 0.125, 0.1368], ["As", 0.875, 0.375, 0.1368], ["As", 0.625, 0.625, 0.1368], ["As", 0.875, 0.875, 0.1368], ["Ga", 0.0027, 0.0034, 0.0899], ["Ga", 0.2463, 0.2565, 0.0906], ["Ga", 0.9965, 0.5089, 0.0915], ["Ga", 0.2437, 0.758, 0.0894], ["Ga", 0.4985, 0.9982, 0.0909], ["Ga", 0.7552, 0.246, 0.0929], ["Ga", 0.503, 0.5002, 0.0924], ["Ga", 0.7456, 0.7518, 0.0912], ["As", 0.1244, 0.3891, 0.045], ["As", 0.3755, 0.1302, 0.0466], ["As", 0.1275, 0.8891, 0.0378], ["As", 0.3894, 0.6395, 0.0462], ["As", 0.6377, 0.3808, 0.0512], ["As", 0.8828, 0.1318, 0.0461], ["As", 0.6204, 0.872, 0.044], ["As", 0.8689, 0.6308, 0.0452], ["Ga", 0.9918, 0.2756, 0.9973], ["Ga", 0.2866, 0.0015, 0.9932], ["Ga", 0.9473, 0.7982, 0.0038], ["Ga", 0.2423, 0.5373, 0.0082], ["Ga", 0.5279, 0.242, 0.0104], ["Ga", 0.7424, 0.0146, 0.0056], ["Ga", 0.4852, 0.7659, 0.9911], ["Ga", 0.7721, 0.4734, 0.9994], ["Al", 0.2796, 0.7445, 0.7195], ["O", 0.7593, 0.0258, 0.7583], ["Sc", 0.1571, 0.7206, 0.5478], ["O", 0.8255, 0.3238, 0.4951], ["O", 0.4238, 0.9156, 0.9749], ["O", 0.3926, 0.8932, 0.8856], ["Al", 0.5163, 0.377, 0.5886], ["O", 0.7058, 0.5961, 0.7841], ["Al", 0.2955, 0.2194, 0.5999], ["O", 0.3492, 0.843, 0.7559], ["O", 0.3561, 0.3636, 0.4809], ["Al", 0.5745, 0.6713, 0.7828], ["Al", 0.9699, 0.5334, 0.8526], ["O", 0.8973, 0.5064, 0.6511], ["O", 0.2405, 0.2688, 0.8907], ["O", 0.3386, 0.1452, 0.651], ["O", 0.8156, 0.8311, 0.7889], ["Al", 0.6198, 0.3537, 0.697], ["O", 0.688, 0.6401, 0.6742], ["Al", 0.8627, 0.3323, 0.7541], ["Sc", 0.574, 0.4074, 0.8125], ["Al", 0.6563, 0.7187, 0.6254], ["Al", 0.0696, 0.5924, 0.9395], ["Al", 0.8835, 0.955, 0.5332], ["Al", 0.6317, 0.569, 0.5333], ["Al", 0.2561, 0.5145, 0.6046], ["Sc", 0.5353, 0.1499, 0.7546], ["Al", 0.4846, 0.8893, 0.7305], ["Sc", 0.0796, 0.8774, 0.6907], ["O", 0.9786, 0.7044, 0.5707], ["O", 0.5273, 0.195, 0.8194], ["O", 0.6258, 0.1551, 0.4863], ["Al", 0.82, 0.3046, 0.8608], ["O", 0.5853, 0.0768, 0.6095], ["O", 0.0321, 0.6413, 0.8858], ["Al", 0.0215, 0.7932, 0.9012], ["O", 0.7662, 0.4104, 0.7158], ["O", 0.9398, 0.9676, 0.5873], ["O", 0.8262, 0.8909, 0.9741], ["Sc", 0.3415, 0.2216, 0.8323], ["O", 0.3819, 0.938, 0.5998], ["O", 0.8961, 0.8198, 0.5005], ["O", 0.9001, 0.3833, 0.5785], ["Al", 0.7721, 0.3329, 0.5461], ["O", 0.5976, 0.3294, 0.6374], ["Al", 0.7801, 0.1068, 0.7077], ["O", 0.2756, 0.0135, 0.8294], ["Al", 0.4607, 0.6529, 0.5892], ["O", 0.5289, 0.4852, 0.6943], ["Al", 0.489, 0.9587, 0.9238], ["O", 0.0342, 0.2988, 0.6624], ["O", 0.2797, 0.0519, 0.9355], ["O", 0.0065, 0.4034, 0.7595], ["O", 0.7466, 0.8299, 0.6139], ["O", 0.0736, 0.4191, 0.846], ["O", 0.9569, 0.5365, 0.509], ["O", 0.9569, 0.6206, 0.8066], ["O", 0.5355, 0.9687, 0.777], ["O", 0.905, 0.1911, 0.8793], ["O", 0.7377, 0.9801, 0.5303], ["O", 0.7056, 0.0094, 0.844], ["O", 0.6484, 0.1909, 0.7042], ["Al", 0.8018, 0.5528, 0.6933], ["Al", 0.5996, 0.215, 0.9324], ["Al", 0.1273, 0.3771, 0.7945], ["O", 0.397, 0.3862, 0.8292], ["O", 0.1548, 0.5383, 0.6561], ["Sc", 0.1414, 0.0707, 0.7822], ["Al", 0.0187, 0.1532, 0.6883], ["O", 0.1055, 0.0566, 0.8885], ["Al", 0.6205, 0.1283, 0.8567], ["O", 0.4904, 0.9839, 0.6887], ["O", 0.9126, 0.9042, 0.8922], ["O", 0.6211, 0.6134, 0.5871], ["Al", 0.3407, 0.5409, 0.8262], ["O", 0.1323, 0.7299, 0.7335], ["O", 0.991, 0.7264, 0.9532], ["O", 0.582, 0.7922, 0.8207], ["O", 0.147, 0.146, 0.7214], ["O", 0.6236, 0.8795, 0.9202], ["Al", 0.8328, 0.6778, 0.7788], ["O", 0.5015, 0.3047, 0.9581], ["Sc", 0.4005, 0.8723, 0.8182], ["Al", 0.9027, 0.3523, 0.6349], ["O", 0.815, 0.2312, 0.6468], ["Al", 0.4575, 0.0344, 0.637], ["O", 0.9684, 0.7887, 0.6549], ["O", 0.7458, 0.6545, 0.5103], ["O", 0.5273, 0.0991, 0.9024], ["O", 0.1258, 0.5371, 0.5724], ["O", 0.507, 0.5661, 0.5034], ["O", 0.4978, 0.7233, 0.6417], ["O", 0.6046, 0.545, 0.8665], ["Al", 0.6778, 0.1982, 0.6223], ["Sc", 0.573, 0.7187, 0.8831], ["O", 0.5567, 0.7488, 0.733], ["O", 0.8941, 0.6324, 0.7285], ["O", 0.1832, 0.2368, 0.8026], ["O", 0.7557, 0.7076, 0.896], ["O", 0.2095, 0.6305, 0.9613], ["Sc", 0.3052, 0.6977, 0.9042], ["O", 0.1711, 0.8288, 0.8967], ["Al", 0.1063, 0.1673, 0.5254], ["Al", 0.0898, 0.0034, 0.5992], ["Al", 0.0236, 0.4365, 0.5457], ["O", 0.7027, 0.5353, 0.9536], ["O", 0.3682, 0.6992, 0.8414], ["Al", 0.169, 0.1627, 0.9235], ["O", 0.7859, 0.3231, 0.8046], ["O", 0.7156, 0.2026, 0.5671], ["O", 0.2337, 0.3559, 0.6161], ["Al", 0.8945, 0.6756, 0.5254], ["O", 0.8453, 0.0025, 0.6753], ["O", 0.4148, 0.5002, 0.5964], ["Sc", 0.392, 0.4597, 0.7345], ["O", 0.0006, 0.0495, 0.513], ["O", 0.6469, 0.1309, 0.9789], ["Al", 0.2888, 0.8265, 0.6202], ["O", 0.5387, 0.3397, 0.7516], ["O", 0.8708, 0.362, 0.9792], ["O", 0.982, 0.0315, 0.8145], ["O", 0.1577, 0.8651, 0.5926], ["O", 0.0853, 0.443, 0.9345], ["Al", 0.959, 0.0529, 0.8696], ["O", 0.8451, 0.4611, 0.8753], ["O", 0.6785, 0.2588, 0.8843], ["O", 0.4617, 0.6982, 0.9364], ["O", 0.366, 0.1516, 0.7513], ["O", 0.4705, 0.5546, 0.7878], ["O", 0.0735, 0.0357, 0.6544], ["O", 0.2709, 0.5312, 0.8794], ["O", 0.2237, 0.5029, 0.7836], ["O", 0.2543, 0.8361, 0.6745], ["Al", 0.164, 0.385, 0.6652], ["O", 0.4899, 0.0086, 0.5206], ["Al", 0.7321, 0.5486, 0.9002], ["O", 0.1367, 0.6615, 0.4847], ["Al", 0.6793, 0.9234, 0.7984], ["Al", 0.8654, 0.9018, 0.6331], ["O", 0.0271, 0.9566, 0.7431], ["O", 0.175, 0.1236, 0.5758], ["O", 0.4864, 0.7651, 0.5534], ["Al", 0.2401, 0.9669, 0.8856], ["O", 0.9027, 0.1948, 0.7274], ["O", 0.6408, 0.4168, 0.5519], ["Al", 0.8985, 0.9625, 0.7737], ["Al", 0.525, 0.6404, 0.6893], ["Al", 0.2891, 0.1881, 0.7045], ["O", 0.1712, 0.1432, 0.4746], ["O", 0.3676, 0.624, 0.7095], ["Sc", 0.0109, 0.6311, 0.628], ["Al", 0.1765, 0.4106, 0.8909], ["O", 0.0939, 0.315, 0.5287], ["O", 0.2814, 0.8328, 0.5134], ["O", 0.0974, 0.1852, 0.9704], ["Sc", 0.0551, 0.5874, 0.7526], ["O", 0.2702, 0.3468, 0.7045], ["Al", 0.4111, 0.8891, 0.5422], ["Al", 0.7772, 0.8503, 0.9196], ["O", 0.291, 0.6806, 0.5969], ["O", 0.4273, 0.2559, 0.5762], ["Al", 0.6306, 0.0826, 0.5424]]}, "structure_after_r2scan": {"lattice_angstrom": [[11.336, 0.0, 0.0], [0.0, 11.336, 0.0], [0.0, 0.0, 31.079]], "sites_fractional": [["Ga", 0.0392, 0.0321, 0.4502], ["Ga", 0.2571, 0.2542, 0.4499], ["Ga", 0.033, 0.5357, 0.4536], ["Ga", 0.2483, 0.7483, 0.4585], ["Ga", 0.5128, 0.024, 0.4571], ["Ga", 0.7329, 0.2348, 0.4532], ["Ga", 0.4549, 0.4614, 0.4601], ["Ga", 0.7619, 0.7505, 0.4638], ["As", 0.1224, 0.3801, 0.4101], ["As", 0.3806, 0.1231, 0.4073], ["As", 0.1309, 0.8749, 0.4105], ["As", 0.3737, 0.6221, 0.4131], ["As", 0.6172, 0.3767, 0.4124], ["As", 0.8776, 0.1247, 0.4102], ["As", 0.6261, 0.8703, 0.4177], ["As", 0.8765, 0.6302, 0.4108], ["Ga", 0.9978, 0.2529, 0.3646], ["Ga", 0.2526, 0.9991, 0.364], ["Ga", 0.0001, 0.7524, 0.3647], ["Ga", 0.2502, 0.5033, 0.365], ["Ga", 0.5045, 0.2526, 0.3641], ["Ga", 0.7509, 0.9953, 0.3667], ["Ga", 0.5002, 0.7468, 0.3675], ["Ga", 0.7481, 0.4981, 0.3667], ["As", 0.125, 0.125, 0.3192], ["As", 0.375, 0.375, 0.3192], ["As", 0.125, 0.625, 0.3192], ["As", 0.375, 0.875, 0.3192], ["As", 0.625, 0.125, 0.3192], ["As", 0.875, 0.375, 0.3192], ["As", 0.625, 0.625, 0.3192], ["As", 0.875, 0.875, 0.3192], ["Ga", 0.0, 0.0, 0.2736], ["Ga", 0.25, 0.25, 0.2736], ["Ga", 0.0, 0.5, 0.2736], ["Ga", 0.25, 0.75, 0.2736], ["Ga", 0.5, 0.0, 0.2736], ["Ga", 0.75, 0.25, 0.2736], ["Ga", 0.5, 0.5, 0.2736], ["Ga", 0.75, 0.75, 0.2736], ["As", 0.125, 0.375, 0.228], ["As", 0.375, 0.125, 0.228], ["As", 0.125, 0.875, 0.228], ["As", 0.375, 0.625, 0.228], ["As", 0.625, 0.375, 0.228], ["As", 0.875, 0.125, 0.228], ["As", 0.625, 0.875, 0.228], ["As", 0.875, 0.625, 0.228], ["Ga", 0.0, 0.25, 0.1824], ["Ga", 0.25, 0.0, 0.1824], ["Ga", 0.0, 0.75, 0.1824], ["Ga", 0.25, 0.5, 0.1824], ["Ga", 0.5, 0.25, 0.1824], ["Ga", 0.75, 0.0, 0.1824], ["Ga", 0.5, 0.75, 0.1824], ["Ga", 0.75, 0.5, 0.1824], ["As", 0.125, 0.125, 0.1368], ["As", 0.375, 0.375, 0.1368], ["As", 0.125, 0.625, 0.1368], ["As", 0.375, 0.875, 0.1368], ["As", 0.625, 0.125, 0.1368], ["As", 0.875, 0.375, 0.1368], ["As", 0.625, 0.625, 0.1368], ["As", 0.875, 0.875, 0.1368], ["Ga", 0.9981, 0.0082, 0.0873], ["Ga", 0.2513, 0.2477, 0.091], ["Ga", 0.9953, 0.5056, 0.0911], ["Ga", 0.2414, 0.7572, 0.0896], ["Ga", 0.4984, 0.9958, 0.09], ["Ga", 0.7588, 0.2401, 0.0916], ["Ga", 0.5065, 0.4959, 0.0921], ["Ga", 0.7405, 0.7563, 0.0924], ["As", 0.1221, 0.3743, 0.0462], ["As", 0.372, 0.1199, 0.0437], ["As", 0.1187, 0.8793, 0.0368], ["As", 0.3825, 0.6303, 0.0469], ["As", 0.637, 0.3719, 0.049], ["As", 0.8829, 0.1371, 0.0397], ["As", 0.6139, 0.865, 0.0424], ["As", 0.8584, 0.6291, 0.0479], ["Ga", 0.0207, 0.3005, 0.9817], ["Ga", 0.2777, 0.9805, 0.9922], ["Ga", 0.9376, 0.7845, 0.0024], ["Ga", 0.2361, 0.5224, 0.0107], ["Ga", 0.5232, 0.2349, 0.0075], ["Ga", 0.7396, 0.0066, 0.0041], ["Ga", 0.473, 0.7457, 0.9901], ["Ga", 0.7691, 0.4779, 0.9993], ["Al", 0.2664, 0.6961, 0.7163], ["O", 0.7412, 0.9712, 0.7546], ["Sc", 0.1554, 0.6873, 0.5467], ["O", 0.8148, 0.2995, 0.4961], ["O", 0.4131, 0.893, 0.9734], ["O", 0.375, 0.8628, 0.8829], ["Al", 0.5081, 0.3443, 0.589], ["O", 0.6886, 0.5486, 0.7837], ["Al", 0.2908, 0.1845, 0.6008], ["O", 0.3316, 0.7919, 0.7547], ["O", 0.3519, 0.3519, 0.4789], ["Al", 0.5585, 0.6251, 0.7834], ["Al", 0.9538, 0.4884, 0.854], ["O", 0.8916, 0.4736, 0.6514], ["O", 0.2252, 0.218, 0.8845], ["O", 0.3263, 0.1126, 0.6531], ["O", 0.7916, 0.783, 0.7909], ["Al", 0.609, 0.3139, 0.697], ["O", 0.6776, 0.601, 0.6737], ["Al", 0.8479, 0.2946, 0.7531], ["Sc", 0.554, 0.3543, 0.8113], ["Al", 0.6492, 0.6929, 0.6281], ["Al", 0.0286, 0.5359, 0.9478], ["Al", 0.8855, 0.928, 0.5307], ["Al", 0.6301, 0.5426, 0.5339], ["Al", 0.2504, 0.4802, 0.6041], ["Sc", 0.5176, 0.0996, 0.7506], ["Al", 0.4666, 0.843, 0.7317], ["Sc", 0.0779, 0.8465, 0.6915], ["O", 0.9727, 0.6693, 0.571], ["O", 0.511, 0.1494, 0.8158], ["O", 0.6224, 0.1318, 0.4788], ["Al", 0.7989, 0.2614, 0.8583], ["O", 0.5804, 0.0397, 0.6205], ["O", 0.0086, 0.5861, 0.8918], ["Al", 0.0035, 0.743, 0.9027], ["O", 0.7545, 0.3725, 0.7145], ["O", 0.9372, 0.9358, 0.5849], ["O", 0.8135, 0.8723, 0.972], ["Sc", 0.3216, 0.1713, 0.8236], ["O", 0.3732, 0.9143, 0.6009], ["O", 0.8972, 0.791, 0.5001], ["O", 0.8942, 0.3553, 0.577], ["Al", 0.7625, 0.3027, 0.5471], ["O", 0.5853, 0.2949, 0.6375], ["Al", 0.7697, 0.0669, 0.7099], ["O", 0.2467, 0.9652, 0.8262], ["Al", 0.4557, 0.6245, 0.5887], ["O", 0.5188, 0.4448, 0.6951], ["Al", 0.4735, 0.9227, 0.9212], ["O", 0.0237, 0.257, 0.6602], ["O", 0.2546, 0.0115, 0.9335], ["O", 0.9887, 0.3688, 0.759], ["O", 0.7389, 0.809, 0.6224], ["O", 0.0585, 0.3756, 0.8462], ["O", 0.9562, 0.511, 0.5066], ["O", 0.9409, 0.5809, 0.8091], ["O", 0.5147, 0.9226, 0.7782], ["O", 0.8763, 0.1448, 0.8791], ["O", 0.7401, 0.954, 0.5235], ["O", 0.6867, 0.9684, 0.8425], ["O", 0.641, 0.1522, 0.7047], ["Al", 0.7916, 0.5149, 0.6933], ["Al", 0.5781, 0.1872, 0.9294], ["Al", 0.1084, 0.337, 0.7937], ["O", 0.3753, 0.3388, 0.8231], ["O", 0.1462, 0.5001, 0.6536], ["Sc", 0.1084, 0.0254, 0.7832], ["Al", 0.9954, 0.1055, 0.6842], ["O", 0.0819, 0.0113, 0.8859], ["Al", 0.6017, 0.0875, 0.8549], ["O", 0.4694, 0.9545, 0.6951], ["O", 0.8938, 0.8542, 0.8904], ["O", 0.6187, 0.5962, 0.5861], ["Al", 0.3245, 0.4985, 0.8249], ["O", 0.1184, 0.6823, 0.7279], ["O", 0.9701, 0.6925, 0.9553], ["O", 0.5614, 0.7456, 0.8213], ["O", 0.1246, 0.0882, 0.7202], ["O", 0.6053, 0.838, 0.9191], ["Al", 0.8147, 0.6311, 0.7806], ["O", 0.4789, 0.2779, 0.954], ["Sc", 0.3762, 0.8243, 0.8179], ["Al", 0.8961, 0.3207, 0.6335], ["O", 0.8035, 0.2039, 0.6414], ["Al", 0.4467, 0.0029, 0.6417], ["O", 0.9667, 0.7614, 0.6542], ["O", 0.7432, 0.6277, 0.5088], ["O", 0.5139, 0.0631, 0.9018], ["O", 0.1251, 0.505, 0.5695], ["O", 0.5042, 0.5462, 0.5047], ["O", 0.4899, 0.6907, 0.6426], ["O", 0.5846, 0.5049, 0.8658], ["Al", 0.6648, 0.1642, 0.6216], ["Sc", 0.551, 0.6754, 0.8845], ["O", 0.5424, 0.7046, 0.7334], ["O", 0.879, 0.594, 0.7301], ["O", 0.1571, 0.1939, 0.7987], ["O", 0.7347, 0.6628, 0.8997], ["O", 0.1791, 0.5893, 0.9618], ["Sc", 0.2776, 0.6456, 0.906], ["O", 0.1519, 0.7813, 0.8938], ["Al", 0.1059, 0.1404, 0.524], ["Al", 0.0901, 0.9686, 0.5962], ["Al", 0.0177, 0.4082, 0.5438], ["O", 0.6828, 0.4714, 0.9516], ["O", 0.3475, 0.656, 0.8423], ["Al", 0.1476, 0.1204, 0.919], ["O", 0.7682, 0.2795, 0.8024], ["O", 0.6941, 0.1705, 0.5646], ["O", 0.2277, 0.3213, 0.6155], ["Al", 0.8917, 0.6467, 0.5247], ["O", 0.8642, 0.9901, 0.6743], ["O", 0.4106, 0.4699, 0.5956], ["Sc", 0.3792, 0.4154, 0.7339], ["O", 0.9983, 0.0257, 0.5103], ["O", 0.6429, 0.1215, 0.9762], ["Al", 0.2854, 0.7938, 0.6186], ["O", 0.5227, 0.2942, 0.7497], ["O", 0.9194, 0.4376, 0.9768], ["O", 0.9506, 0.9908, 0.8141], ["O", 0.1557, 0.8301, 0.589], ["O", 0.0921, 0.3902, 0.935], ["Al", 0.9327, 0.006, 0.8697], ["O", 0.826, 0.4158, 0.8738], ["O", 0.6528, 0.2265, 0.8793], ["O", 0.436, 0.6667, 0.9369], ["O", 0.3462, 0.1184, 0.7534], ["O", 0.4524, 0.5114, 0.7871], ["O", 0.0755, 0.9963, 0.6507], ["O", 0.2616, 0.482, 0.878], ["O", 0.2034, 0.4649, 0.7834], ["O", 0.2487, 0.7955, 0.6727], ["Al", 0.1519, 0.3465, 0.6638], ["O", 0.49, 0.9846, 0.5171], ["Al", 0.7123, 0.5038, 0.8992], ["O", 0.1353, 0.6439, 0.4822], ["Al", 0.6566, 0.8746, 0.7996], ["Al", 0.868, 0.8765, 0.6333], ["O", 0.0084, 0.8975, 0.7462], ["O", 0.1733, 0.0914, 0.5735], ["O", 0.4734, 0.7436, 0.5552], ["Al", 0.2182, 0.9225, 0.884], ["O", 0.8889, 0.1589, 0.7277], ["O", 0.6345, 0.391, 0.5538], ["Al", 0.8767, 0.9093, 0.7745], ["Al", 0.5142, 0.5986, 0.6888], ["Al", 0.2645, 0.1462, 0.7065], ["O", 0.1687, 0.1243, 0.472], ["O", 0.3556, 0.5773, 0.7063], ["Sc", 0.0059, 0.6004, 0.6289], ["Al", 0.1701, 0.3618, 0.8885], ["O", 0.0878, 0.2872, 0.5263], ["O", 0.2782, 0.8154, 0.5124], ["O", 0.0698, 0.1597, 0.9633], ["Sc", 0.0404, 0.5503, 0.7547], ["O", 0.2481, 0.3047, 0.7056], ["Al", 0.4063, 0.8708, 0.5425], ["Al", 0.7601, 0.8096, 0.9207], ["O", 0.2857, 0.6467, 0.5962], ["O", 0.4204, 0.2226, 0.5759], ["Al", 0.6329, 0.0579, 0.531]]}, "definitions": "The barrier for holes is the channel's valence edge less the insulator's, and that for electrons is the insulator's conduction edge less the channel's. By our own rule, the glass's valence edge passes over one filled level for every 20 anions, which in oxides usually puts it 0.2 to 0.7 eV under the highest, and with nitrogen can put it further. Its conduction edge passes over up to as many empty levels that are spread over fewer than ten atoms.", "run_times": ["r²SCAN and HSE06 on the channel's crystal in our DFT code (8 atoms): 46 s on 16 vCPUs (Intel Xeon).", "melt, quench and vibrations of the glass with PET-MAD, 6 runs (125 atoms): 2,991 to 3,122 s each on 4 vCPUs (AMD EPYC).", "r²SCAN relaxation of the glass in our DFT code, 6 runs (125 atoms): 108 to 453 s each on 16 vCPUs (AMD EPYC, Intel Xeon).", "levels of the glass in our DFT code, once with HSE06 and twice with dielectric-dependent PBE0, 6 runs (125 atoms): 178 to 411 s each on 16 vCPUs (AMD EPYC, Intel Xeon).", "melt and quench of the insulator on the channel with PET-MAD, 10 runs (250 atoms): 623 to 1,320 s each on 16 vCPUs (AMD EPYC, Intel Xeon).", "r²SCAN relaxation of the stack in our DFT code, 10 runs (250 atoms): 153 to 406 s each on 16 vCPUs (AMD EPYC, Intel Xeon)."]}